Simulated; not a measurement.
{"formula": "Na3Cr2ZrS6", "space_group": "C2/m", "property": "electric field gradients and quadrupole couplings", "method": {"name": "r²SCAN", "program": "dft", "known_error": "In our tests on 74 crystals, none a known magnet or with a U, 83 quadrupole couplings lay typically 10% from the measured ones, but small ones can be far off, and in four salts with nearly degenerate d orbitals Fe's Mössbauer splittings were mostly 1.6 to 3 times too large."}, "notes": ["The gradients are for atoms at rest. Vzz is the tensor's principal value of largest size. A coupling is the size of eQVzz/h, for the isotope's tabulated quadrupole moment Q (Stone, IAEA, INDC(NDS)-0833, 2021). A site's number counts its element's sites in the structure's order.", "The gradients are those of the magnetic state, whose order, uneven filling of the orbitals or slight distortion can give a site a gradient or an asymmetry that the structure's symmetry forbids. Where it makes a site's atoms differ, the largest is given. An NQR line leaves out the hyperfine field of that order, which would split it.", "The remaining notes are on the crystal's structure and ground state.", "Without a U, r²SCAN can turn an insulating sulfide or selenide with moments into a metal, as r²SCAN did GaV₄S₈ in our tests, though most such metals had no gap in HSE06 either.", "r²SCAN can give a metal moments that are too large, or that the real one lacks, and can choose the wrong order.", "r²SCAN puts the magnetic metals Cr, Fe and Co too low in energy beside many of their compounds, so this crystal's energy above the hull may be too high."], "caution": "Some of these results are doubtful; see the notes after them.", "values": {"sites": {"Na1": {"Vzz_1e21_V_per_m2": -0.54, "asymmetry": 0.14, "Vzz_axis": "along c", "isotope": "23Na", "quadrupole_coupling_size_MHz": 1.35, "highest_NQR_line_MHz": 0.676}, "Na2": {"Vzz_1e21_V_per_m2": -0.42, "asymmetry": 0.5, "Vzz_axis": "at 43° to its shortest bond (to S)", "isotope": "23Na", "quadrupole_coupling_size_MHz": 1.04, "highest_NQR_line_MHz": 0.544}, "Cr": {"Vzz_1e21_V_per_m2": 2.93, "asymmetry": 0.12, "isotope": "53Cr", "quadrupole_coupling_size_MHz": 10.6, "highest_NQR_line_MHz": 5.33}, "Zr": {"Vzz_1e21_V_per_m2": -3.66, "asymmetry": 0.15, "isotope": "91Zr", "quadrupole_coupling_size_MHz": 15.6, "highest_NQR_line_MHz": 4.65}, "S1": {"Vzz_1e21_V_per_m2": -4.22, "asymmetry": 0.45, "isotope": "33S", "quadrupole_coupling_size_MHz": 7.09, "highest_NQR_line_MHz": 3.66}, "S2": {"Vzz_1e21_V_per_m2": -3.0, "asymmetry": 0.39, "isotope": "33S", "quadrupole_coupling_size_MHz": 5.03, "highest_NQR_line_MHz": 2.58}}}, "structure": {"cell": {"a": 6.308, "b": 11.047, "c": 6.868, "beta": 107.43}, "sites": [["Na", "2a", 0, 0, 0], ["Na", "4g", 0, 0.3348, 0], ["Cr", "4h", 0, 0.1689, 0.5], ["Zr", "2d", 0, 0.5, 0.5], ["S", "4i", 0.229, 0, 0.7101], ["S", "8j", 0.2463, 0.3301, 0.7113]], "relaxed_in": "r²SCAN", "starting_structure": "a calculated one from the Alexandria database"}, "ground_state": {"method": "r²SCAN", "program": "dft", "energy_above_hull_meV_per_atom": 34, "magnetic_order": "antiferromagnetic"}, "notes_on_the_results": {"notes": ["At Cr, Zr, S1 and S2, a coarser mesh of k-points may change the gradient by up to a quarter, or by 0.04 × 10²¹ V/m² where it is small.", "The remaining notes are on the crystal's structure and ground state.", "The ground state's Fermi level lies about 0.2 eV above a gap of about 1.5 eV, with 2 electrons between them for every 24 atoms."]}, "run_times": {"this_property": ["r²SCAN single point with electric field gradients, 2 runs (24 atoms, spin-polarised): 1.7 min (224 k-points) and 4.1 min (440 k-points) on 16 vCPUs (Intel Xeon)."]}}